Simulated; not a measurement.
{"material": "amorphous C₄₃H₃₂B₂₅ at 2.374 g/cm³", "nominal_atomic_percent": {"B": 25.0, "C": 43.0, "H": 32.0}, "how_its_cells_were_made": "Learned potentials (NEPs) cooled 6 melts of about 130 atoms (starting temperature 3800 to 4000 K) at 140 to 560 K/ps, at the stated density. Of several coolings of each, the amorphous one of lowest energy was annealed by the learned potential PET-MAD. The amorphous ones were 6 from NEP89. VASP, in r²SCAN+rVV10 without spin, then relaxed each glass's atoms at 0 K. Springs hindered gas molecules from forming while it was hot. The density is an input. So fast a quench leaves far more dangling bonds than a real film has, and the composition may really crystallise or unmix.", "cells": 6, "density": {"method": "It's an input.", "g_per_cm3": 2.37}, "pressure": {"method": "The static pressure at that density, in r²SCAN+rVV10 by our DFT code.", "known_error": "It was within 1.5 GPa of VASP's in 19 films. It depends on the quench, and isn't a prediction of a deposited film's stress.", "caution": "Some of these results are doubtful; see the notes after them.", "gpa": 21.1, "notes_on_the_results": {"caution": ["At this density the quenched network is strongly compressed, so the values below aren't those of a film that is free of stress."]}}, "thermal_conductivity": {"method": "Calculated by the harmonic theory of Allen and Feldman, in r²SCAN+rVV10 without spin, by our plane-wave PAW DFT code. That relaxed each cell's atoms again at its volume, to 0.003 eV/Å, and found its force constants by perturbation theory, at 500 eV and the k-point (¼, ¼, ¼). They were interpolated to 4×4×4 wavevectors, with the long-ranged forces of the Born charges. Those forces are left out in cells 2, 5 and 6, where the filled and empty levels at that k-point, which may be a defect's, lie within 0.5 eV, and the levels there are smeared by 0.05 eV. A mode's diffusivity sums its couplings to the others by the heat flux, and we gave that sum's delta function a Gaussian's standard deviation of 2.4 to 2.5 meV, which is four spacings of the lower half of the modes. The modes have Bose–Einstein statistics, and the structure is frozen at every temperature. Anharmonicity, the long free paths of sound waves, any electrons' heat and a film's interfaces are left out.", "known_error": "It failed its check, and can read far too low. For 17 films of silicon nitride, silicon and carbon at room temperature, it gave a median 0.7 of the measured value, and 0.4 to 1.0 for eight in ten. It told them apart no better than one constant does. Hydrogenated silicon came out at a third of the measured value, and a bulk diamond-like carbon at under a tenth. Three carbon films read 0.8 to 1.5 at room temperature, and 0.4 to 0.9 at 100 K.", "numerical_tests": "In tests on ten networks' cells, more k-points moved the value at 300 K by 1% or less, and the Born charges' forces by up to 3%. Twice the atoms raised silicon's by 11%. VASP's force constants, with our own sum, agreed within about 1% in one cell.", "cautions": ["Some of these results are doubtful; see the notes after them."], "at_300_k_w_per_m_k": 1.58, "its_standard_error_over_the_cells": 0.01, "by_cell_at_300_k_w_per_m_k": {"1": 1.6, "2": 1.58, "3": 1.57, "4": 1.65, "5": 1.56, "6": 1.56}, "thermal_diffusivity_at_300_k_mm2_per_s": 0.688, "by_temperature_w_per_m_k": {"100 K": 0.439, "150 K": 0.782, "200 K": 1.1, "250 K": 1.36, "300 K": 1.58, "400 K": 1.91, "500 K": 2.12, "600 K": 2.26}, "notes_on_the_results": {"cautions": ["In cell 4, halving or doubling the Gaussian changes the value at 300 K by 11%.", "In every cell, halving or doubling the Gaussian changes the value at 100 K by 23 to 32%."]}}, "minimum_thermal_conductivity": {"method": "Cahill and Pohl's formula, for comparison, with the speeds of sound from Voigt's averages of VASP's r²SCAN+rVV10 elastic constants. For those a learned potential proposed how the ions follow a strain.", "known_error": "For 17 films, the value at 300 K was a median 0.75 of the measured one, and 0.55 to 1.5 for eight in ten. It told them apart no better than one constant does.", "longitudinal_and_transverse_speeds_km_per_s": [12.8, 7.18], "at_300_k_w_per_m_k": 2.0, "at_high_temperature_w_per_m_k": 4.7}, "thermodynamics": {"method": "Our harmonic sums over the same r²SCAN+rVV10 modes of our DFT code, at constant volume.", "known_error": "They weren't checked against measurements. They leave out anharmonicity, expansion, the glass transition and the configurational entropy.", "heat_capacity_j_per_g_k": {"100 K": 0.145, "150 K": 0.326, "200 K": 0.535, "250 K": 0.754, "300 K": 0.97, "400 K": 1.36, "500 K": 1.67, "600 K": 1.91}, "vibrational_entropy_at_300_k_j_per_k_and_mole_of_atoms": 4.68, "zero_point_energy_mev_per_atom": 203.0}, "vibrations": {"method": "Our sums over the same harmonic r²SCAN+rVV10 modes and Allen–Feldman diffusivities of our DFT code, with the cells pooled. A participation ratio is 1 where all atoms share a mode's energy equally.", "known_error": "They weren't checked against measurements. In four cells of various glasses, VASP's wavenumbers agreed within about 5 cm⁻¹ (root mean square). So small a cell describes the lowest band poorly, and overstates a localised mode's participation ratio.", "columns": ["per cent of the modes", "their mean diffusivity in mm²/s", "per cent of the conductivity at 300 K", "their mean participation ratio at Γ", "per cent of the infrared intensity at Γ, by the Born charges of cells 1, 3 and 4"], "by_wavenumber_per_cm": {"0 to 200": [2.2, 1.938, 19.1, 0.28, 1.1], "200 to 400": [10.1, 0.907, 34.9, 0.38, 4.2], "400 to 600": [13.6, 0.665, 26.2, 0.4, 7.3], "600 to 800": [13.2, 0.481, 12.5, 0.39, 11.1], "800 to 1000": [13.1, 0.3, 4.6, 0.33, 13.9], "1000 to 1200": [16.9, 0.177, 2.0, 0.3, 21.3], "1200 to 1400": [14.4, 0.091, 0.5, 0.2, 18.0], "1400 to 1600": [4.9, 0.021, 0.0, 0.05, 4.7], "1600 to 1800": [0.7, 0.002, 0.0, 0.02, 1.8], "1800 to 2000": [0.5, 0.001, 0.0, 0.01, 1.3], "2000 to 2200": [0.5, 0.0, 0.0, 0.01, 1.1], "2200 to 2400": [0.5, 0.002, 0.0, 0.01, 2.6], "2400 to 2600": [0.3, 0.001, 0.0, 0.01, 1.9], "2600 to 2800": [0.6, 0.001, 0.0, 0.01, 2.6], "2800 to 3000": [1.8, 0.003, 0.0, 0.01, 2.7], "3000 to 3200": [4.8, 0.002, 0.0, 0.01, 3.1], "3200 to 3400": [1.8, 0.0, 0.0, 0.01, 1.1], "3400 to 3600": [0.1, 0.0, 0.0, 0.01, 0.0]}}, "dielectric_response": {"method": "Perturbation theory in r²SCAN+rVV10 by our DFT code, on a shifted 2×2×2 mesh, with the ions' part from the harmonic modes at Γ. One soft mode can dominate that part in a cell, so these are medians over cells 1, 3 and 4.", "known_error": "These weren't checked against measurements, and defect levels in a quenched cell's gap can inflate them. In 16 cells the electronic constant was a median 7% above that of a method in VASP, and the static one 11%.", "electronic_dielectric_constant": 9.42, "static_dielectric_constant": 13.1, "mean_born_charges_e": {"B": 1.29, "C": -0.71, "H": -0.05}}, "run_times": ["r²SCAN+rVV10 relaxation, perturbation theory with a field and Allen–Feldman sums in our DFT code, 3 runs (129 to 130 atoms): 407 to 503 s each on 16 vCPUs (AMD EPYC).", "r²SCAN+rVV10 relaxation, perturbation theory and Allen–Feldman sums in our DFT code, 3 runs (130 atoms): 389 to 466 s each on 16 vCPUs (AMD EPYC)."]}